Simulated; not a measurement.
{"formula": "Pb3O5", "space_group": "Cmce", "property": "effective masses", "method": {"name": "r²SCAN without spin–orbit coupling or phonons, as the bare bands' conductivity masses, averaged over each edge's carriers at 300 K", "program": "The DFT code and BoltzTraP2 26.3.1", "known_error": "We have no test on bands as narrow as its holes', whose masses depend strongly on the functional, and whose real carriers often hop as small polarons, while in our tests the electrons' masses of 12 semiconductors were 8% off HSE06's."}, "notes": ["A carrier's mass is the harmonic mean over directions.", "The distance to the next band is the least at one k-point, among the states within 0.1 eV of the edge.", "A density-of-states mass gives the effective density of states at 300 K, and can lie under the conductivity mass where a band isn't parabolic.", "Spin–orbit coupling on its heavy atoms can change the masses markedly.", "Values are capped at 50 mₑ. A heavier mass is only rough, and the interpolation's noise can make it far too light.", "Coordinates of k are in the reciprocal axes of the conventional cell.", "The remaining notes are on the crystal's structure and ground state.", "The gap in r²SCAN is typically 20 to 30% too narrow, by our tests."], "caution": "Some of these results are doubtful; see the notes after them.", "values": {"electron_mass_mₑ": 1.8, "electron_masses_by_direction_mₑ": {"along c": 1.0, "along a": 1.4, "along b": "over 50"}, "electron_density_of_states_mass_mₑ": 2.6, "effective_density_of_conduction_states_at_300_K_per_cm3": 1e+20, "conduction_bottom_at": "Γ", "distance_to_the_next_conduction_band_eV": 0.19, "hole_mass_mₑ": 8.5, "hole_masses_by_direction_mₑ": {"along a": 5.4, "along c": 9.6, "along b": 15}, "hole_density_of_states_mass_mₑ": 6.6, "effective_density_of_valence_states_at_300_K_per_cm3": 4.3e+20, "valence_top_at": "Γ", "distance_to_the_next_valence_band_eV": 0.0}, "structure": {"cell": {"a": 7.918, "b": 22.61, "c": 10.901}, "sites": [["Pb", "4a", 0, 0, 0], ["Pb", "4b", 0.5, 0, 0], ["Pb", "8e", 0.25, 0.0806, 0.25], ["Pb", "8e", 0.25, 0.2626, 0.25], ["Pb", "8e", 0.25, 0.4202, 0.25], ["Pb", "8f", 0, 0.1651, 0.0007], ["Pb", "8f", 0, 0.1739, 0.5072], ["O", "8f", 0, 0.0756, 0.1054], ["O", "8f", 0, 0.0754, 0.8361], ["O", "8f", 0, 0.0883, 0.4254], ["O", "8f", 0, 0.2434, 0.6692], ["O", "16g", 0.2029, 0.2015, 0.3931], ["O", "16g", 0.2153, 0.0085, 0.6233], ["O", "16g", 0.2236, 0.1547, 0.6255]], "relaxed_in": "r²SCAN", "starting_structure": "a calculated one from the Materials Project"}, "ground_state": {"method": "r²SCAN", "program": "dft", "energy_above_hull_meV_per_atom": 53, "magnetic_order": "none"}, "notes_on_the_results": {"notes": ["Electrons, whose edge lies at Γ: 1.01 mₑ along c, 1.41 along a and 94 along b, with a harmonic mean of 1.76. Their density-of-states mass, with all bands and valleys, is 2.56 mₑ. At the edge's own wavevector, the next band lies 0.31 eV higher. Among the states within 0.1 eV of the edge, that vertical distance falls to about 0.19 eV.", "With spin–orbit coupling the valence top is at a point near k = (0, 0, 0.17), so the holes' masses may differ from these."]}, "run_times": {"this_property": ["r²SCAN single point with band energies, 6 runs (64 atoms, 15 k-points): from 13 s (bands at 1 k-point) to 6.8 min (bands at 320 k-points) on 16 vCPUs (AMD EPYC), summing to 16 min.", "BoltzTraP2, band interpolation and Boltzmann transport (64 atoms, 16 bands, 191 irreducible k-points): 4 s on 4 vCPUs (AMD EPYC).", "Together these used 4.4 vCPU-hours."]}}